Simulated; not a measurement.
{"formula": "BaTi3Nb4O17", "space_group": "Cmcm", "property": "infrared spectrum", "method": {"name": "r²SCAN, from the harmonic vibrations at Γ and the Born charges", "program": "dft", "known_error": "In our tests of r²SCAN on 200 measured infrared and Raman lines of 41 crystals, half of the frequencies were within 1.6% and nine in ten within 7%, soft ones worst, but no intensity was compared with a measurement."}, "notes": ["By symmetry, the optical modes are 22Ag + 15B1g + 13B2g + 22B3g, seen in Raman spectra alone; 23B1u + 23B2u + 15B3u, seen in infrared spectra alone; and 14Au, seen in neither.", "Only a few kinds of bond are examined in naming a mode's motion, so it may also stretch others.", "The lines are at their harmonic, transverse frequencies, and a negative one is imaginary. Stability away from Γ wasn't calculated. Intensities are areas, averaged over directions and for a mole of the formula as it's written. A relative one has the largest as 100, and is null where symmetry forbids the line. Brackets give the direction of the field that is absorbed. Only the main shares of the kinetic energy are given.", "The remaining notes are on the crystal's structure and ground state.", "The gap in r²SCAN is typically 20 to 30% too narrow, by our tests."], "structure": {"cell": {"a": 6.643, "b": 8.989, "c": 21.179}, "sites": [["Ba", "4c", 0, 0.476, 0.25], ["Ti", "4a", 0, 0, 0], ["Ti", "8f", 0, 0.3868, 0.5563], ["Nb", "8f", 0, 0.1557, 0.6596], ["Nb", "8f", 0, 0.2355, 0.1052], ["O", "4c", 0, 0.7973, 0.25], ["O", "8f", 0, 0.0482, 0.1633], ["O", "8f", 0, 0.1674, 0.5628], ["O", "8f", 0, 0.3849, 0.6398], ["O", "8f", 0, 0.394, 0.043], ["O", "16h", 0.1949, 0.1115, 0.0506], ["O", "16h", 0.2034, 0.3181, 0.158]], "relaxed_in": "r²SCAN", "starting_structure": "a calculated one from the Open Quantum Materials Database"}, "values": {"infrared_active_lines": 61, "strongest_line_cm-1": null, "as_calculated_for_the_unstable_structure": {"strongest_line_cm-1": 52, "its_intensity_km_per_mol": 8000, "total_intensity_km_per_mol": 50788, "highest_polar_longitudinal_frequency_cm-1": 911, "lines": [{"frequency_cm-1": -22, "symmetry": "B3u (∥ a)", "relative_intensity": 9, "raman_active": false, "kinetic_energy": "Ti 68%, Ba 23%"}, {"frequency_cm-1": -12, "symmetry": "B1g", "relative_intensity": null, "raman_active": true, "kinetic_energy": "Nb 72%, Ti 18%"}, {"frequency_cm-1": -9, "symmetry": "Au", "relative_intensity": null, "raman_active": false, "kinetic_energy": "Ti 97%"}, {"frequency_cm-1": 8, "symmetry": "B2g", "relative_intensity": null, "raman_active": true, "kinetic_energy": "Nb 75%, Ti 20%"}, {"frequency_cm-1": 29, "symmetry": "B1u (∥ c)", "relative_intensity": 20, "raman_active": false, "kinetic_energy": "Nb 56%, Ti 33%"}, {"frequency_cm-1": 36, "symmetry": "Au", "relative_intensity": null, "raman_active": false, "kinetic_energy": "Nb 86%"}, {"frequency_cm-1": 36, "symmetry": "B1g", "relative_intensity": null, "raman_active": true, "kinetic_energy": "Ba 84%"}, {"frequency_cm-1": 45, "symmetry": "B3u (∥ a)", "relative_intensity": 35, "raman_active": false, "kinetic_energy": "Ba 48%, O 27%, Ti 16%"}, {"frequency_cm-1": 52, "symmetry": "B3u (∥ a)", "relative_intensity": 100, "raman_active": false, "kinetic_energy": "O 45%, Nb 37%, Ti 16%"}, {"frequency_cm-1": 54, "symmetry": "B1u (∥ c)", "relative_intensity": 2, "raman_active": false, "kinetic_energy": "Nb 51%, O 28%, Ti 20%"}, {"frequency_cm-1": 67, "symmetry": "Au", "relative_intensity": null, "raman_active": false, "kinetic_energy": "O 84%"}, {"frequency_cm-1": 76, "symmetry": "Ag", "relative_intensity": null, "raman_active": true, "kinetic_energy": "Ba 65%, Nb 22%"}, {"frequency_cm-1": 82, "symmetry": "B2u (∥ b)", "relative_intensity": 0, "raman_active": false, "kinetic_energy": "Nb 36%, Ba 27%, O 22%"}, {"frequency_cm-1": 90, "symmetry": "B1g", "relative_intensity": null, "raman_active": true, "kinetic_energy": "O 95%"}, {"frequency_cm-1": 95, "symmetry": "B2g", "relative_intensity": null, "raman_active": true, "kinetic_energy": "O 93%"}, {"frequency_cm-1": 102, "symmetry": "B3g", "relative_intensity": null, "raman_active": true, "kinetic_energy": "Nb 51%, Ba 24%, O 18%"}, {"frequency_cm-1": 104, "symmetry": "B2u (∥ b)", "relative_intensity": 0, "raman_active": false, "kinetic_energy": "Ba 52%, Nb 18%, O 17%"}, {"frequency_cm-1": 106, "symmetry": "Ag", "relative_intensity": null, "raman_active": true, "kinetic_energy": "Nb 53%, Ba 28%"}, {"frequency_cm-1": 108, "symmetry": "B3u (∥ a)", "relative_intensity": 1, "raman_active": false, "kinetic_energy": "O 96%"}, {"frequency_cm-1": 110, "symmetry": "B3g", "relative_intensity": null, "raman_active": true, "kinetic_energy": "Ba 54%, Nb 29%"}, {"frequency_cm-1": 117, "symmetry": "B1u (∥ c)", "relative_intensity": 7, "raman_active": false, "kinetic_energy": "Ba 55%, O 20%, Nb 17%"}, {"frequency_cm-1": 120, "symmetry": "Au", "relative_intensity": null, "raman_active": false, "kinetic_energy": "O 95%"}, {"frequency_cm-1": 122, "symmetry": "B3g", "relative_intensity": null, "raman_active": true, "kinetic_energy": "Nb 64%, O 17%"}, {"frequency_cm-1": 134, "symmetry": "B2u (∥ b)", "relative_intensity": 51, "raman_active": false, "kinetic_energy": "Ti 44%, Nb 32%, O 24%"}, {"frequency_cm-1": 141, "symmetry": "B1u (∥ c)", "relative_intensity": 6, "raman_active": false, "kinetic_energy": "O 30%, Ti 27%, Nb 21%"}, {"frequency_cm-1": 158, "symmetry": "B1g", "relative_intensity": null, "raman_active": true, "kinetic_energy": "O 78%, Ti 20%"}, {"frequency_cm-1": 158, "symmetry": "Ag", "relative_intensity": null, "raman_active": true, "kinetic_energy": "Ti 40%, Nb 37%, O 23%"}, {"frequency_cm-1": 158, "symmetry": "B2g", "relative_intensity": null, "raman_active": true, "kinetic_energy": "O 60%, Nb 34%"}, {"frequency_cm-1": 160, "symmetry": "B2u (∥ b)", "relative_intensity": 39, "raman_active": false, "kinetic_energy": "Ti 43%, O 35%, Nb 20%", "motion": "stretches Ti–O"}, {"frequency_cm-1": 160, "symmetry": "B1u (∥ c)", "relative_intensity": 0, "raman_active": false, "kinetic_energy": "Ti 34%, O 33%, Nb 29%"}, {"frequency_cm-1": 161, "symmetry": "B3u (∥ a)", "relative_intensity": 2, "raman_active": false, "kinetic_energy": "O 67%, Nb 22%"}, {"frequency_cm-1": 168, "symmetry": "B1g", "relative_intensity": null, "raman_active": true, "kinetic_energy": "O 62%, Nb 29%"}, {"frequency_cm-1": 170, "symmetry": "B2u (∥ b)", "relative_intensity": 17, "raman_active": false, "kinetic_energy": "Nb 50%, O 29%, Ti 19%"}, {"frequency_cm-1": 171, "symmetry": "Au", "relative_intensity": null, "raman_active": false, "kinetic_energy": "O 73%, Nb 26%"}, {"frequency_cm-1": 172, "symmetry": "B3g", "relative_intensity": null, "raman_active": true, "kinetic_energy": "Nb 45%, O 35%, Ti 16%"}, {"frequency_cm-1": 177, "symmetry": "B3g", "relative_intensity": null, "raman_active": true, "kinetic_energy": "Nb 43%, O 36%, Ti 21%"}, {"frequency_cm-1": 180, "symmetry": "Ag", "relative_intensity": null, "raman_active": true, "kinetic_energy": "Nb 43%, O 35%, Ti 16%"}, {"frequency_cm-1": 182, "symmetry": "B2g", "relative_intensity": null, "raman_active": true, "kinetic_energy": "O 85%"}, {"frequency_cm-1": 188, "symmetry": "Ag", "relative_intensity": null, "raman_active": true, "kinetic_energy": "O 58%, Nb 36%"}, {"frequency_cm-1": 213, "symmetry": "B1g", "relative_intensity": null, "raman_active": true, "kinetic_energy": "O 97%"}, {"frequency_cm-1": 221, "symmetry": "B1u (∥ c)", "relative_intensity": 8, "raman_active": false, "kinetic_energy": "O 62%, Nb 26%"}, {"frequency_cm-1": 223, "symmetry": "Ag", "relative_intensity": null, "raman_active": true, "kinetic_energy": "O 44%, Nb 38%, Ti 18%"}, {"frequency_cm-1": 231, "symmetry": "B2u (∥ b)", "relative_intensity": 29, "raman_active": false, "kinetic_energy": "O 43%, Nb 39%, Ti 18%"}, {"frequency_cm-1": 231, "symmetry": "B3u (∥ a)", "relative_intensity": 0, "raman_active": false, "kinetic_energy": "O 96%"}, {"frequency_cm-1": 231, "symmetry": "B1u (∥ c)", "relative_intensity": 19, "raman_active": false, "kinetic_energy": "O 51%, Nb 32%, Ti 16%"}, {"frequency_cm-1": 232, "symmetry": "B2g", "relative_intensity": null, "raman_active": true, "kinetic_energy": "O 43%, Ti 41%, Nb 17%"}, {"frequency_cm-1": 233, "symmetry": "B3g", "relative_intensity": null, "raman_active": true, "kinetic_energy": "Nb 40%, O 32%, Ti 16%"}, {"frequency_cm-1": 234, "symmetry": "B1g", "relative_intensity": null, "raman_active": true, "kinetic_energy": "O 43%, Ti 40%, Nb 17%"}, {"frequency_cm-1": 240, "symmetry": "Au", "relative_intensity": null, "raman_active": false, "kinetic_energy": "O 87%"}, {"frequency_cm-1": 250, "symmetry": "B2u (∥ b)", "relative_intensity": 0, "raman_active": false, "kinetic_energy": "O 82%"}, {"frequency_cm-1": 251, "symmetry": "B3u (∥ a)", "relative_intensity": 0, "raman_active": false, "kinetic_energy": "O 80%, Nb 20%"}, {"frequency_cm-1": 252, "symmetry": "B3g", "relative_intensity": null, "raman_active": true, "kinetic_energy": "O 76%, Nb 23%"}, {"frequency_cm-1": 256, "symmetry": "Ag", "relative_intensity": null, "raman_active": true, "kinetic_energy": "O 73%, Nb 27%"}, {"frequency_cm-1": 265, "symmetry": "B2g", "relative_intensity": null, "raman_active": true, "kinetic_energy": "O 79%, Nb 17%"}, {"frequency_cm-1": 268, "symmetry": "B3g", "relative_intensity": null, "raman_active": true, "kinetic_energy": "O 67%, Ti 20%"}, {"frequency_cm-1": 268, "symmetry": "Ag", "relative_intensity": null, "raman_active": true, "kinetic_energy": "O 81%, Ti 18%"}, {"frequency_cm-1": 270, "symmetry": "B1g", "relative_intensity": null, "raman_active": true, "kinetic_energy": "O 91%"}, {"frequency_cm-1": 271, "symmetry": "B2g", "relative_intensity": null, "raman_active": true, "kinetic_energy": "O 97%"}, {"frequency_cm-1": 274, "symmetry": "B2u (∥ b)", "relative_intensity": 2, "raman_active": false, "kinetic_energy": "O 70%, Nb 17%"}, {"frequency_cm-1": 275, "symmetry": "B1u (∥ c)", "relative_intensity": 0, "raman_active": false, "kinetic_energy": "O 51%, Ti 33%"}, {"frequency_cm-1": 279, "symmetry": "Au", "relative_intensity": null, "raman_active": false, "kinetic_energy": "O 96%"}, {"frequency_cm-1": 281, "symmetry": "B3u (∥ a)", "relative_intensity": 2, "raman_active": false, "kinetic_energy": "O 85%"}, {"frequency_cm-1": 288, "symmetry": "Au", "relative_intensity": null, "raman_active": false, "kinetic_energy": "O 76%, Nb 19%"}, {"frequency_cm-1": 291, "symmetry": "B2u (∥ b)", "relative_intensity": 1, "raman_active": false, "kinetic_energy": "O 52%, Ti 37%"}, {"frequency_cm-1": 297, "symmetry": "B1g", "relative_intensity": null, "raman_active": true, "kinetic_energy": "O 75%, Nb 22%"}, {"frequency_cm-1": 297, "symmetry": "B3u (∥ a)", "relative_intensity": 2, "raman_active": false, "kinetic_energy": "O 94%"}, {"frequency_cm-1": 308, "symmetry": "Ag", "relative_intensity": null, "raman_active": true, "kinetic_energy": "Nb 46%, O 42%"}, {"frequency_cm-1": 324, "symmetry": "B1u (∥ c)", "relative_intensity": 20, "raman_active": false, "kinetic_energy": "O 48%, Ti 27%, Nb 24%"}, {"frequency_cm-1": 324, "symmetry": "Au", "relative_intensity": null, "raman_active": false, "kinetic_energy": "O 54%, Ti 42%"}, {"frequency_cm-1": 326, "symmetry": "B3u (∥ a)", "relative_intensity": 0, "raman_active": false, "kinetic_energy": "O 51%, Ti 44%"}, {"frequency_cm-1": 341, "symmetry": "B1u (∥ c)", "relative_intensity": 3, "raman_active": false, "kinetic_energy": "O 66%, Ti 18%, Nb 15%"}, {"frequency_cm-1": 343, "symmetry": "B2g", "relative_intensity": null, "raman_active": true, "kinetic_energy": "O 80%, Nb 18%"}, {"frequency_cm-1": 349, "symmetry": "B1g", "relative_intensity": null, "raman_active": true, "kinetic_energy": "O 89%"}, {"frequency_cm-1": 352, "symmetry": "B3g", "relative_intensity": null, "raman_active": true, "kinetic_energy": "O 74%, Nb 20%"}, {"frequency_cm-1": 352, "symmetry": "B1u (∥ c)", "relative_intensity": 19, "raman_active": false, "kinetic_energy": "Ti 49%, O 46%"}, {"frequency_cm-1": 353, "symmetry": "B2u (∥ b)", "relative_intensity": 0, "raman_active": false, "kinetic_energy": "O 43%, Ti 34%, Nb 23%"}, {"frequency_cm-1": 373, "symmetry": "Au", "relative_intensity": null, "raman_active": false, "kinetic_energy": "O 99%"}, {"frequency_cm-1": 377, "symmetry": "B3g", "relative_intensity": null, "raman_active": true, "kinetic_energy": "Ti 46%, O 42%", "motion": "stretches Ti–O"}, {"frequency_cm-1": 381, "symmetry": "B3u (∥ a)", "relative_intensity": 4, "raman_active": false, "kinetic_energy": "O 99%"}, {"frequency_cm-1": 381, "symmetry": "B1u (∥ c)", "relative_intensity": 3, "raman_active": false, "kinetic_energy": "O 64%, Ti 18%, Nb 18%"}, {"frequency_cm-1": 382, "symmetry": "Ag", "relative_intensity": null, "raman_active": true, "kinetic_energy": "O 57%, Ti 26%, Nb 18%"}, {"frequency_cm-1": 383, "symmetry": "B2u (∥ b)", "relative_intensity": 0, "raman_active": false, "kinetic_energy": "Ti 35%, O 35%, Nb 30%"}, {"frequency_cm-1": 386, "symmetry": "B2u (∥ b)", "relative_intensity": 2, "raman_active": false, "kinetic_energy": "O 80%, Nb 16%"}, {"frequency_cm-1": 387, "symmetry": "B2g", "relative_intensity": null, "raman_active": true, "kinetic_energy": "O 96%", "motion": "stretches Nb–O"}, {"frequency_cm-1": 387, "symmetry": "B1g", "relative_intensity": null, "raman_active": true, "kinetic_energy": "O 95%", "motion": "stretches Nb–O"}, {"frequency_cm-1": 392, "symmetry": "B3g", "relative_intensity": null, "raman_active": true, "kinetic_energy": "O 85%", "motion": "stretches Ti–O and Nb–O"}, {"frequency_cm-1": 393, "symmetry": "Ag", "relative_intensity": null, "raman_active": true, "kinetic_energy": "O 79%", "motion": "stretches Ti–O and Nb–O"}, {"frequency_cm-1": 396, "symmetry": "Ag", "relative_intensity": null, "raman_active": true, "kinetic_energy": "O 74%, Nb 16%"}, {"frequency_cm-1": 401, "symmetry": "Au", "relative_intensity": null, "raman_active": false, "kinetic_energy": "O 74%, Nb 25%", "motion": "stretches Nb–O"}, {"frequency_cm-1": 401, "symmetry": "B3u (∥ a)", "relative_intensity": 16, "raman_active": false, "kinetic_energy": "O 73%, Nb 26%", "motion": "stretches Nb–O"}, {"frequency_cm-1": 401, "symmetry": "B1u (∥ c)", "relative_intensity": 2, "raman_active": false, "kinetic_energy": "O 74%, Ti 20%", "motion": "stretches Ti–O"}, {"frequency_cm-1": 402, "symmetry": "B2u (∥ b)", "relative_intensity": 3, "raman_active": false, "kinetic_energy": "O 78%, Ti 16%", "motion": "stretches Ti–O"}, {"frequency_cm-1": 415, "symmetry": "B2g", "relative_intensity": null, "raman_active": true, "kinetic_energy": "O 99%"}, {"frequency_cm-1": 418, "symmetry": "B1g", "relative_intensity": null, "raman_active": true, "kinetic_energy": "O 98%"}, {"frequency_cm-1": 423, "symmetry": "B2g", "relative_intensity": null, "raman_active": true, "kinetic_energy": "O 72%, Nb 25%", "motion": "stretches Nb–O"}, {"frequency_cm-1": 423, "symmetry": "B2u (∥ b)", "relative_intensity": 19, "raman_active": false, "kinetic_energy": "O 65%, Ti 24%"}, {"frequency_cm-1": 426, "symmetry": "B1g", "relative_intensity": null, "raman_active": true, "kinetic_energy": "O 74%, Nb 24%", "motion": "stretches Nb–O"}, {"frequency_cm-1": 428, "symmetry": "B1u (∥ c)", "relative_intensity": 0, "raman_active": false, "kinetic_energy": "O 83%", "motion": "stretches Nb–O"}, {"frequency_cm-1": 435, "symmetry": "B2u (∥ b)", "relative_intensity": 0, "raman_active": false, "kinetic_energy": "O 92%", "motion": "stretches Nb–O"}, {"frequency_cm-1": 443, "symmetry": "B3g", "relative_intensity": null, "raman_active": true, "kinetic_energy": "O 90%", "motion": "stretches Nb–O and Ti–O"}, {"frequency_cm-1": 445, "symmetry": "Au", "relative_intensity": null, "raman_active": false, "kinetic_energy": "O 91%"}, {"frequency_cm-1": 446, "symmetry": "B3u (∥ a)", "relative_intensity": 4, "raman_active": false, "kinetic_energy": "O 89%", "motion": "stretches Ti–O"}, {"frequency_cm-1": 449, "symmetry": "Ag", "relative_intensity": null, "raman_active": true, "kinetic_energy": "O 86%"}, {"frequency_cm-1": 458, "symmetry": "B1u (∥ c)", "relative_intensity": 14, "raman_active": false, "kinetic_energy": "O 79%"}, {"frequency_cm-1": 461, "symmetry": "B3g", "relative_intensity": null, "raman_active": true, "kinetic_energy": "O 95%"}, {"frequency_cm-1": 463, "symmetry": "B2g", "relative_intensity": null, "raman_active": true, "kinetic_energy": "O 98%", "motion": "stretches Ti–O"}, {"frequency_cm-1": 464, "symmetry": "B1g", "relative_intensity": null, "raman_active": true, "kinetic_energy": "O 98%", "motion": "stretches Ti–O"}, {"frequency_cm-1": 464, "symmetry": "Ag", "relative_intensity": null, "raman_active": true, "kinetic_energy": "O 94%", "motion": "stretches Nb–O"}, {"frequency_cm-1": 467, "symmetry": "B3g", "relative_intensity": null, "raman_active": true, "kinetic_energy": "O 84%", "motion": "stretches Nb–O"}, {"frequency_cm-1": 468, "symmetry": "B1u (∥ c)", "relative_intensity": 0, "raman_active": false, "kinetic_energy": "O 87%"}, {"frequency_cm-1": 471, "symmetry": "B2u (∥ b)", "relative_intensity": 2, "raman_active": false, "kinetic_energy": "O 90%"}, {"frequency_cm-1": 472, "symmetry": "B3g", "relative_intensity": null, "raman_active": true, "kinetic_energy": "O 92%"}, {"frequency_cm-1": 473, "symmetry": "Au", "relative_intensity": null, "raman_active": false, "kinetic_energy": "O 70%, Ti 22%", "motion": "stretches Nb–O"}, {"frequency_cm-1": 474, "symmetry": "Ag", "relative_intensity": null, "raman_active": true, "kinetic_energy": "O 96%"}, {"frequency_cm-1": 475, "symmetry": "B3u (∥ a)", "relative_intensity": 8, "raman_active": false, "kinetic_energy": "O 73%, Ti 20%", "motion": "stretches Nb–O"}, {"frequency_cm-1": 481, "symmetry": "Ag", "relative_intensity": null, "raman_active": true, "kinetic_energy": "O 77%, Nb 17%"}, {"frequency_cm-1": 490, "symmetry": "B2u (∥ b)", "relative_intensity": 3, "raman_active": false, "kinetic_energy": "O 76%, Nb 18%"}, {"frequency_cm-1": 525, "symmetry": "B1u (∥ c)", "relative_intensity": 37, "raman_active": false, "kinetic_energy": "O 95%", "motion": "stretches Nb–O"}, {"frequency_cm-1": 532, "symmetry": "B2u (∥ b)", "relative_intensity": 2, "raman_active": false, "kinetic_energy": "O 94%", "motion": "stretches Ti–O and Nb–O"}, {"frequency_cm-1": 533, "symmetry": "B1u (∥ c)", "relative_intensity": 15, "raman_active": false, "kinetic_energy": "O 93%", "motion": "stretches Ti–O and Nb–O"}, {"frequency_cm-1": 554, "symmetry": "B3g", "relative_intensity": null, "raman_active": true, "kinetic_energy": "O 97%", "motion": "stretches Ti–O and Nb–O"}, {"frequency_cm-1": 554, "symmetry": "Ag", "relative_intensity": null, "raman_active": true, "kinetic_energy": "O 97%", "motion": "stretches Ti–O and Nb–O"}, {"frequency_cm-1": 561, "symmetry": "B2g", "relative_intensity": null, "raman_active": true, "kinetic_energy": "O 92%", "motion": "stretches Nb–O"}, {"frequency_cm-1": 562, "symmetry": "Au", "relative_intensity": null, "raman_active": false, "kinetic_energy": "O 92%", "motion": "stretches Nb–O"}, {"frequency_cm-1": 572, "symmetry": "B1g", "relative_intensity": null, "raman_active": true, "kinetic_energy": "O 92%", "motion": "stretches Nb–O"}, {"frequency_cm-1": 573, "symmetry": "B3u (∥ a)", "relative_intensity": 46, "raman_active": false, "kinetic_energy": "O 92%", "motion": "stretches Nb–O"}, {"frequency_cm-1": 630, "symmetry": "B3g", "relative_intensity": null, "raman_active": true, "kinetic_energy": "O 92%", "motion": "stretches Ti–O and Nb–O"}, {"frequency_cm-1": 636, "symmetry": "B1u (∥ c)", "relative_intensity": 6, "raman_active": false, "kinetic_energy": "O 88%", "motion": "stretches Ti–O"}, {"frequency_cm-1": 641, "symmetry": "B2u (∥ b)", "relative_intensity": 2, "raman_active": false, "kinetic_energy": "O 94%", "motion": "stretches Ti–O and Nb–O"}, {"frequency_cm-1": 654, "symmetry": "Ag", "relative_intensity": null, "raman_active": true, "kinetic_energy": "O 95%", "motion": "stretches Ti–O and Nb–O"}, {"frequency_cm-1": 666, "symmetry": "B3g", "relative_intensity": null, "raman_active": true, "kinetic_energy": "O 87%", "motion": "stretches Nb–O"}, {"frequency_cm-1": 666, "symmetry": "B1u (∥ c)", "relative_intensity": 0, "raman_active": false, "kinetic_energy": "O 85%", "motion": "stretches Nb–O"}, {"frequency_cm-1": 672, "symmetry": "B2u (∥ b)", "relative_intensity": 37, "raman_active": false, "kinetic_energy": "O 87%", "motion": "stretches Nb–O"}, {"frequency_cm-1": 672, "symmetry": "Ag", "relative_intensity": null, "raman_active": true, "kinetic_energy": "O 86%", "motion": "stretches Nb–O"}, {"frequency_cm-1": 714, "symmetry": "B2u (∥ b)", "relative_intensity": 0, "raman_active": false, "kinetic_energy": "O 89%", "motion": "stretches Ti–O"}, {"frequency_cm-1": 716, "symmetry": "B3g", "relative_intensity": null, "raman_active": true, "kinetic_energy": "O 97%", "motion": "stretches Ti–O"}, {"frequency_cm-1": 717, "symmetry": "Ag", "relative_intensity": null, "raman_active": true, "kinetic_energy": "O 96%", "motion": "stretches Ti–O"}, {"frequency_cm-1": 745, "symmetry": "B1u (∥ c)", "relative_intensity": 8, "raman_active": false, "kinetic_energy": "O 92%", "motion": "stretches Ti–O"}, {"frequency_cm-1": 778, "symmetry": "B1u (∥ c)", "relative_intensity": 0, "raman_active": false, "kinetic_energy": "O 88%", "motion": "stretches Nb–O"}, {"frequency_cm-1": 790, "symmetry": "B3g", "relative_intensity": null, "raman_active": true, "kinetic_energy": "O 95%", "motion": "stretches Nb–O"}, {"frequency_cm-1": 814, "symmetry": "B2u (∥ b)", "relative_intensity": 0, "raman_active": false, "kinetic_energy": "O 80%, Ti 17%", "motion": "stretches Ti–O"}, {"frequency_cm-1": 830, "symmetry": "Ag", "relative_intensity": null, "raman_active": true, "kinetic_energy": "O 89%", "motion": "stretches Ti–O and Nb–O"}, {"frequency_cm-1": 839, "symmetry": "B3g", "relative_intensity": null, "raman_active": true, "kinetic_energy": "O 85%", "motion": "stretches Nb–O and Ti–O"}, {"frequency_cm-1": 903, "symmetry": "B1u (∥ c)", "relative_intensity": 0, "raman_active": false, "kinetic_energy": "O 97%", "motion": "stretches Nb–O"}, {"frequency_cm-1": 906, "symmetry": "B2u (∥ b)", "relative_intensity": 1, "raman_active": false, "kinetic_energy": "O 93%", "motion": "stretches Nb–O"}, {"frequency_cm-1": 906, "symmetry": "Ag", "relative_intensity": null, "raman_active": true, "kinetic_energy": "O 93%", "motion": "stretches Nb–O"}, {"frequency_cm-1": 908, "symmetry": "B3g", "relative_intensity": null, "raman_active": true, "kinetic_energy": "O 95%", "motion": "stretches Nb–O"}]}}, "ground_state": {"method": "r²SCAN", "program": "dft", "energy_above_hull_meV_per_atom": 15, "magnetic_order": "none"}, "notes_on_the_results": {"notes": ["No line or strength counts as a value, since the structure is unstable.", "The Born charges, as means over directions and each element's atoms, are 3.13 for Ba, 5.77 for Ti, 7.39 for Nb and −2.94 for O. A line's dipole needn't follow from the mean Born charges, since their principal values run from 2.09 to 4.55 for Ba, from 4.24 to 7.07 for Ti and from −8.17 to −1.16 for O.", "An imaginary frequency means that in r²SCAN the crystal would distort along that vibration. Moving the atoms along the vibration at 22i cm⁻¹ would lower the space group to Ama2."]}, "run_times": {"this_property": ["r²SCAN DFPT Γ-point phonons, permittivity and Born charges with their ground state (50 atoms, 24 k-points, further k-points of its own for the field's response): 7.0 min on 16 vCPUs (Intel Xeon).", "r²SCAN DFPT Γ-point phonons with their ground state (50 atoms, 96 k-points): 13 min on 16 vCPUs (AMD EPYC).", "Together these used 5.4 vCPU-hours."]}}